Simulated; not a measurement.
{"property": "binding of a point defect to a dislocation", "host": "Si", "host_structure": "diamond-cubic", "dislocation": "perfect screw dislocation", "burgers_vector": "1/2⟨110⟩, 3.85 Å long", "line": "⟨110⟩", "form": "glide set, reconstructed with a double period, which in r²SCAN lies 0.08 eV/Å above the lowest form found", "defect": "Mg in place of Si", "series": ["Substitutes for Si, and its vacancy, at the perfect screw dislocation (glide set) in Si, by defect", "Mg in place of Si at the dislocations of Si, by dislocation", "Substitutional Mg at the perfect screw dislocation (glide set) in diamond-cubic elements, by host"], "definition": "The defect's energy in the perfect crystal less that at its best place found at the core, each over the same cell without it, so that a positive value means attraction. The defect is defined by the atoms added and removed, and may take any shape. The main value has the Fermi level at the middle of each method's own gap, and on each side the charge that HSE06 makes stable there, among those found. The cores' own bands keep their filling.", "cell": "A periodic cell of 576 atoms, 15.4 Å long along the line, has two straight dislocations of opposite sign. Each lies 19 Å from the nearest other, and the cell was strained to cancel its mean stress, except along the line. They were begun undissociated, and the cell is too small for widely split partials. One dislocation takes the defect.", "method": "Plane-wave PAW DFT in our DFT code, at 0 K, with no vibrations or spin–orbit coupling. Every run has a cutoff of 330 eV (the middle of its fade, and below the program's default for many elements) and Gaussian smearing of 0.01 eV. r²SCAN relaxed the structures, at its own lattice. The values in HSE06 and a dielectric-dependent r²SCAN hybrid (8.5% exact exchange, which is 1/ε∞ in r²SCAN) are single points on those. Each supercell's energy follows our DFT code's search for lower electronic states, magnetic ones included. The reference is a perfect supercell of 576 atoms with the same length along the line. Forces are under 0.02 eV/Å, at the k-point (¼, ¼, ¼). Charged cells have Kumagai and Oba's correction, with r²SCAN's static permittivity (a mean of 11.7), and the two cells are aligned by the potential at the atoms farthest from the cores. A charge counts only where our own test finds its carriers bound to the defect, and not spread through the cell or along a core. A carrier that only a hybrid's own relaxation would trap is missed.", "search": "At the core the learned potential PET-MAD made 63 relaxations, from unlike sites and from random leaps. At each charge of the main search another learned potential relaxed 43 starts. DFT relaxed 27 structures: the lowest of those and some sites picked for their strain or bonding, and at other charges its own lowest and some with a bond opened. The perfect crystal was searched likewise, with 7 in DFT.", "known_errors": "This kind of calculation missed its small check against measurements. In Si, r²SCAN binds neutral O 44% and neutral B 90% more strongly than measured, and neutral Au 53% more weakly, though measurements average over sites. A weaker check of sites, mostly against images of nitride alloys, passed with 9 of 10: in eight cases in GaN, AlN and diamond (four from one experiment) r²SCAN puts the solute on the observed side of the core, as its size alone would, and in GaN it picks the dislocation that gathers more Al, but not the one that gathers more Mg. Binding energies in other hosts, and the charge levels, are unchecked. In 15 repeats, a cell with 1.8 times the atoms changed r²SCAN's binding by 0.025 eV (3%) on average, and by up to 0.08 eV (20%) for a charged dopant in GaAs. In 5, a longer line changed it by 0.016 eV (1%) on average. In 29 random cases, two searches from different seeds, one twice as wide and neither with exchanges of atoms, gave main values within 0.05 eV in 25. For a vacancy and an interstitial in SiC they differed by 0.6 and 0.7 eV (19 and 66%). In 6 cases the energy at some charge differed by over 0.1 eV, so the other charges and the levels are less sure. On 67 bindings in 14 semiconductors, r²SCAN in VASP differed by 0.024 eV (2%) on average, and at most by 0.18 eV (43%), for Cu in InP. That leaves out five in which VASP ended in another spin state, and those in which it gave no value. In 58 tests of r²SCAN, PBEsol and RPBE on small cells, these settings gave forces within 0.5% of those at 600 eV with the default cores.", "charge": {"at_the_core": 0, "in_the_perfect_crystal": -1}, "binding_energy_eV": {"r²SCAN": 1.29, "HSE06": 1.38, "dielectric-dependent r²SCAN hybrid": 1.3}, "agreement": "All find attraction. They span 0.09 eV, or 7% of their mean size.", "by_charge": {"+2": {"r²SCAN at the core": "4 Si at 2.59–2.70 Å, 0.0 μB, but not stable while the clean core is neutral, so the core itself may hold these carriers", "r²SCAN in the perfect crystal": "leaves holes in a band"}, "+1": {"r²SCAN at the core": "4 Si at 2.60–2.65 Å, 1.0 μB, but not stable while the clean core is neutral, so the core itself may hold these carriers", "r²SCAN in the perfect crystal": "4 Si at 2.59 Å, 3.0 μB"}, "0": {"r²SCAN at the core": "5 Si at 2.52–2.96 Å, 0.0 μB", "r²SCAN in the perfect crystal": "4 Si at 2.52–2.60 Å, 2.0 μB", "binding_eV": {"r²SCAN": 1.41, "HSE06": 1.51}}, "−1": {"r²SCAN at the core": "4 Si at 2.56–2.62 Å, 1.0 μB", "r²SCAN in the perfect crystal": "4 Si at 2.51–2.62 Å, 1.0 μB", "binding_eV": {"r²SCAN": 1.19, "HSE06": 1.17}}, "−2": {"r²SCAN at the core": "4 Si at 2.53–2.60 Å, 0.0 μB, but not stable while the clean core is neutral, so the core itself may hold these carriers", "r²SCAN in the perfect crystal": "4 Si at 2.50–2.51 Å, 0.0 μB"}}, "charge_levels": {"about": "Transitions between the charges that count, in eV above the perfect crystal's valence edge, so with no shallow, hydrogen-like ones. HSE06 has only the charges that r²SCAN makes stable in or near its gap, at the core or in the crystal. The core's are given only within the window in which the clean core stays neutral, as judged by the clean array's bands and by opening a bond to trap two carriers.", "r²SCAN": {"crystal's_gap": 0.77, "in_the_perfect_crystal": {"+1/0": 0.08, "0/−1": 0.28, "−1/−2": 0.6}, "window": [0.21, 0.57], "at_the_core": {"0/−1": 0.49}, "binding_eV_with_the_Fermi_level_at_the_window's_ends": [1.41, 1.19]}, "HSE06": {"crystal's_gap": 1.15, "in_the_perfect_crystal": {"+1/0": 0.24, "0/−1": 0.45, "−1/−2": 0.81}, "window": [0.22, 0.95], "at_the_core": {"0/−1": 0.79}, "binding_eV_with_the_Fermi_level_at_the_window's_ends": [1.5, 1.04]}}, "by_place": {"about": "r²SCAN's binding at each unlike place that it relaxed, with the charge 0 there and in the perfect crystal.", "columns": ["x from the core's middle (Å)", "y", "the clean site's volume (% over the crystal's)", "nearest atoms", "binding (eV)"], "rows": [[1.3, 3.6, 1.9, "5 Si at 2.52–2.96 Å, with 0 μB, for 2 in the crystal", 1.41], [2.8, 2.5, 1.9, "5 Si at 2.53–2.97 Å, with 0 μB, for 2 in the crystal", 1.39], [-2.6, -0.4, 4.8, "4 Si at 2.55–2.66 Å, with 0 μB, for 2 in the crystal", 1.32], [0.6, -2.6, 4.9, "4 Si at 2.54–2.68 Å, with 0 μB, for 2 in the crystal", 1.31], [0.6, -0.5, 4.7, "4 Si at 2.53–2.74 Å, with 0 μB, for 2 in the crystal", 1.22], [0.6, -0.6, 4.5, "5 Si at 2.59–3.23 Å, with 0 μB, for 2 in the crystal", 1.21], [-3.8, 0.3, -3.7, "6 Si at 2.55–3.03 Å, with 0 μB, for 2 in the crystal", 0.66], [-9.3, -9.8, 0.1, "4 Si at 2.53–2.59 Å", 0.1, "between the dislocations"]]}, "structures_in_r²SCAN": {"about": "Of the main states. Atoms are given in Å from the guest, with z along the line, and at the core y normal to {111}. The crystal's nearest neighbours are 2.36 Å apart. A Löwdin charge depends on its basis, and suits only a comparison of the two places.", "clean_core": {"period_ang": 7.7, "in_7.70_ang_of_line": {"rings_of_3_4_5_or_7_atoms": {"5": 4, "7": 8}, "atoms_without_their_four_usual_neighbours": {}}, "shortest_and_longest_bonds_ang": {"Si–Si": [2.29, 2.52]}, "least_and_greatest_bond_angle_deg": [92, 126]}, "at_the_core": {"ang_from_the_core's_middle": 3.8, "clean_site's_Voronoi_volume_percent_over_the_crystal's": 1.9, "clean_site's_neighbours": {"Si": 4}, "electron's_potential_energy_at_the_clean_site_over_the_far_atoms'_eV": -0.13, "nearest_atoms": "5 Si at 2.52–2.96 Å", "ang_off_its_site": 0.68, "host_atoms_that_moved_over_0.3_bonds": 0, "Lowdin_charge_e": 1.41, "moment_added_to_the_cell_muB": 0.0, "atoms": ["Mg 0.00 0.00 0.00", "Si 1.61 -1.06 -1.63", "Si 0.24 2.40 0.84", "Si -1.91 -0.89 1.61", "Si 0.98 -0.90 2.36", "Si -2.91 -0.03 -0.53", "Si 0.32 -0.11 -3.29", "Si -1.92 -0.70 -2.67", "Si -0.85 3.14 -1.07", "Si 0.26 2.27 -3.07", "Si 1.40 -3.21 1.71", "Si -3.05 2.35 -0.71", "Si 3.35 -0.08 2.18", "Si 2.45 3.13 0.55", "Si 3.70 -0.08 -1.67", "Si 1.64 -3.33 -2.06"]}, "in_the_perfect_crystal": {"nearest_atoms": "4 Si at 2.51–2.62 Å", "ang_off_its_site": 0.02, "host_atoms_that_moved_over_0.3_bonds": 0, "Lowdin_charge_e": 1.37, "moment_added_to_the_cell_muB": 1.0, "guest's_Hirshfeld_moment_muB": 0.1, "charge_correction_eV": 0.06, "atoms": ["Mg 0.00 0.00 0.00", "Si 0.03 2.51 -0.04", "Si -2.35 -0.87 -0.05", "Si 1.23 -0.87 2.02", "Si 1.25 -0.88 -2.13", "Si 0.03 -0.02 3.84", "Si -3.35 -0.03 1.89", "Si -1.09 3.17 1.89", "Si -0.01 0.01 -3.88", "Si 3.38 0.00 -1.93", "Si -1.11 3.19 -1.94", "Si 1.12 -3.20 -1.93", "Si -3.38 -0.02 -1.94", "Si 2.24 3.20 -0.01", "Si -2.27 -3.18 -0.01", "Si 3.38 -0.02 1.96", "Si 1.15 -3.18 1.96"]}}, "run_times": ["r²SCAN relaxation of the host alone in the dipole's cell, with a search for lower electronic states, in our DFT code (576 atoms): 301 s on 32 vCPUs (AMD EPYC).", "a search of a defect's sites and shapes, with the learned potential PET-MAD, 2 runs (576 atoms): 282 to 298 s each on 16 vCPUs (AMD EPYC).", "r²SCAN relaxation of the defect in the dipole's cell, with a search for lower electronic states, in our DFT code, 27 runs (576 atoms): 37 to 161 s each on one H100.", "relaxations with a learned potential, and not DFT, 10 runs (576 atoms): 3 to 10 s each on one shared H100.", "HSE06 single point of the defect in the dipole's cell, with a search for lower electronic states, in our DFT code, 5 runs (576 atoms): 50 to 60 s each on one H100.", "HSE06 single point of the host alone in the dipole's cell, with a search for lower electronic states, in our DFT code (576 atoms): 44 s on one H200.", "r²SCAN relaxation of carriers that the clean core traps, in the dipole's cell, with a search for lower electronic states, in our DFT code, 2 runs (576 atoms): 362 to 719 s each on 32 vCPUs (AMD EPYC).", "dielectric-dependent r²SCAN hybrid single point of the defect in the dipole's cell, with a search for lower electronic states, in our DFT code (576 atoms): 60 s on one H100.", "dielectric-dependent r²SCAN hybrid single point of the host alone in the dipole's cell, with a search for lower electronic states, in our DFT code (576 atoms): 59 s on one H200.", "r²SCAN relaxation of the host alone in the perfect supercell, with a search for lower electronic states, in our DFT code (576 atoms): 321 s on 32 vCPUs (AMD EPYC).", "r²SCAN relaxation of the defect in the perfect supercell, with a search for lower electronic states, in our DFT code, 5 runs (576 atoms): 412 to 10,316 s each on 32 vCPUs (AMD EPYC, Intel Xeon).", "r²SCAN relaxation of the defect in the perfect supercell, with a search for lower electronic states, in our DFT code, 2 runs (576 atoms): 183 to 462 s each on one H100.", "HSE06 single point of the defect in the perfect supercell, with a search for lower electronic states, in our DFT code, 4 runs (576 atoms): 52 to 184 s each on one H100.", "HSE06 single point of the host alone in the perfect supercell, with a search for lower electronic states, in our DFT code (576 atoms): 47 s on one H100.", "dielectric-dependent r²SCAN hybrid single point of the defect in the perfect supercell, with a search for lower electronic states, in our DFT code (576 atoms): 73 s on one H100.", "dielectric-dependent r²SCAN hybrid single point of the host alone in the perfect supercell, with a search for lower electronic states, in our DFT code (576 atoms): 56 s on one H200."]}